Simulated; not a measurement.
{"subject": "Segregation of O to the coincidence interface of Ir(111) with TiN(001)", "series": ["Guests at the coincidence interface of Ir(111) with TiN(001), in which the guest changes", "O at the interfaces of Ir (fcc), in which the other material or the faces that meet changes"], "method": "Plane-wave PAW r²SCAN, at a cutoff of 570 eV, with no spin–orbit coupling, zero-point energy or entropy. The periodic cell has 184 sites and one guest for every 1.02 nm² of the interface, 9.8 Å from its images. Its size is fixed, and its second interface, whose atoms are held, is 13.5 Å away across the Ir. The learned potential PET-MAD proposed forms at the interface from 112 starts. r²SCAN relaxed 8 of those forms, mostly the likeliest to be lowest. The perfect crystal, in a cell of 108 sites, was searched likewise. The starts had the guest both on sites and in holes, and an atom that it replaces goes to the perfect crystal. A guest beside a vacancy wasn't tried, and a large one may lie lower there. Nor was it tried on the sites of the TiN or inside that, where it may lie lower. Relaxations ran to 0.015 eV/Å, looser than the program's default, on 4 k-points with a Gaussian smearing of 0.25 eV. Each energy is a single point on 25 k-points, at a smearing of 0.15 eV, with a search for lower electronic states, extrapolated to no smearing. In those the program solves a few k-points and interpolates to the rest, which isn't its default, and the search's trials take a coarser mesh. The other cells' meshes are about as dense. The other methods are such single points on r²SCAN's lowest structures, scaled to their own volume of Ir: PBEsol (510 eV, lengths × 0.9959) and RPBE (510 eV, lengths × 1.011). Neighbours are an element's atoms up to 1.25 times as far as its nearest. A segregation energy is a form's energy less that of the guest's lowest form in the perfect crystal, so a negative one means that the interface binds it. Whether the guest would dissolve or precipitate isn't tested.", "known_errors": "In our tests on 6 cases at interfaces, twice the area moved the lowest segregation energy by 0.04 eV on average (8% of the mean size, and at most 0.11 eV), and the change in the work of separation by 0.07 eV on average (8% of the mean size, and at most 0.18 eV). Harder searches on other potentials found a form over 0.05 eV lower, in the bulk or at the interface, in none of 20 random cases, and on the faces in 4 of 20. None of those tests had a compound wire or SiO2. ", "lab_check": "Too few measurements could be compared to pass or fail our segregation energies at interfaces. Against the only one, a loosely measured enthalpy at Al's interface with Al₂O₃, r²SCAN bound the guest too weakly, by 57% of the measured size.", "clean_interface": {"method": "r²SCAN", "surface_cells_of_wire_and_partner": [16, 11], "angle_between_their_shortest_lattice_vectors_deg": 4.3, "wire_strain_percent": 0, "partner_principal_strains_percent": [3.6, 0.3], "wire_thickness_A": 13.5, "partner_thickness_A": 8.8, "wire_atoms_in_a_full_layer": 16, "wire_atoms_added_at_the_interface": 0, "wires_outer_layers": [{"atoms": 16, "spacing_from_the_partners_first_layer_A": 2.41}], "pairs_across_the_interface": {"Ir-N": {"shortest_A": 2.13, "within_2.54_A": {"pairs_per_nm2": 3.9, "mean_A": 2.17}}, "Ir-Ti": {"shortest_A": 2.52, "within_3.61_A": {"pairs_per_nm2": 42.0, "mean_A": 2.97}}}, "work_of_separation_J_m2": 2.15, "work_of_parting_one_layer_within_the_wire_J_m2": 4.03, "found_by": "learned potentials' searches over translations and the number of the wire's atoms, with the lowest forms relaxed in r²SCAN. The orientation and termination were chosen, and the interface was kept sharp."}, "in_the_perfect_crystal": [{"form": "in place of Ir", "r²SCAN": {"site_without_the_guest": {"neighbours": "12 Ir at a mean 2.72 Å", "Voronoi_volume_A3": 14.2}, "guest_off_that_site_A": 1.2, "guest_to_neighbours_A": {"Ir": [1.98, 1.98, 1.98]}, "guest_Voronoi_volume_A3": 13.6, "largest_move_of_the_host_A": 0.14, "guest_Bader_charge_e": -0.85}}, {"form": "interstitial", "r²SCAN": {"nearest_site_of_the_clean_cell_A": 1.66, "guest_to_neighbours_A": {"Ir": [1.94, 1.94, 1.94, 1.94]}, "guest_Voronoi_volume_A3": 10.7, "largest_move_of_the_host_A": 0.28, "guest_Bader_charge_e": -0.95, "above_the_lowest_eV": 0.3}}], "at_the_interface": [{"form": "in place of Ir, 0.5 Å from the plane", "such_places_per_nm2": 0.98, "r²SCAN": {"site_without_the_guest": {"neighbours": "2 Ti at a mean 2.85 Å, 9 Ir at a mean 2.71 Å and 4 N at a mean 3.46 Å", "Voronoi_volume_A3": 14.6}, "guest_off_that_site_A": 1.35, "guest_to_neighbours_A": {"Ti": [1.93, 2.17], "Ir": [2.04, 2.06], "N": [2.47, 2.5]}, "guest_Voronoi_volume_A3": 12.4, "largest_move_of_the_host_A": 0.29, "guest_Bader_charge_e": -1.03, "segregation_energy_eV": -2.58}}, {"form": "in place of Ir, 0.5 Å from the plane", "such_places_per_nm2": 0.98, "r²SCAN": {"site_without_the_guest": {"neighbours": "2 Ti at a mean 2.80 Å, 9 Ir at a mean 2.71 Å and 3 N at a mean 3.36 Å", "Voronoi_volume_A3": 14.5}, "guest_off_that_site_A": 1.28, "guest_to_neighbours_A": {"Ti": [1.92, 2.26], "Ir": [2.03, 2.07], "N": [2.44, 2.57]}, "guest_Voronoi_volume_A3": 12.5, "largest_move_of_the_host_A": 0.29, "guest_Bader_charge_e": -1.02, "segregation_energy_eV": -2.4}}, {"form": "in place of Ir, 0.6 Å from the plane", "such_places_per_nm2": 0.98, "r²SCAN": {"site_without_the_guest": {"neighbours": "1 Ti at a mean 2.57 Å, 9 Ir at a mean 2.71 Å and 3 N at a mean 3.34 Å", "Voronoi_volume_A3": 14.7}, "guest_off_that_site_A": 1.25, "guest_to_neighbours_A": {"Ti": [1.86], "Ir": [2.02, 2.03], "N": [2.5, 2.83]}, "guest_Voronoi_volume_A3": 13.4, "largest_move_of_the_host_A": 0.13, "guest_Bader_charge_e": -1.0, "segregation_energy_eV": -2.34}}, {"form": "in place of Ir, 0.4 Å from the plane", "such_places_per_nm2": 0.98, "r²SCAN": {"site_without_the_guest": {"neighbours": "1 Ti at a mean 2.52 Å, 9 Ir at a mean 2.72 Å and 4 N at a mean 3.44 Å", "Voronoi_volume_A3": 14.8}, "guest_off_that_site_A": 1.41, "guest_to_neighbours_A": {"Ti": [1.96, 2.14], "Ir": [2.04, 2.07], "N": [2.42, 2.47]}, "guest_Voronoi_volume_A3": 12.4, "largest_move_of_the_host_A": 0.17, "guest_Bader_charge_e": -1.02, "segregation_energy_eV": -2.3}}, {"form": "interstitial, on the plane", "such_places_per_nm2": 0.98, "r²SCAN": {"nearest_site_of_the_clean_cell_A": 1.76, "guest_to_neighbours_A": {"Ti": [1.94, 1.95], "Ir": [2.01, 2.03], "N": [2.32, 2.38]}, "guest_Voronoi_volume_A3": 9.4, "largest_move_of_the_host_A": 0.42, "guest_Bader_charge_e": -1.06, "segregation_energy_eV": -2.28}}, {"form": "in place of Ir, 0.6 Å from the plane", "such_places_per_nm2": 0.98, "r²SCAN": {"site_without_the_guest": {"neighbours": "2 Ti at a mean 2.83 Å, 9 Ir at a mean 2.70 Å and 2 N at a mean 3.15 Å", "Voronoi_volume_A3": 14.4}, "guest_off_that_site_A": 1.47, "guest_to_neighbours_A": {"Ti": [1.85], "Ir": [2.0, 2.01]}, "guest_Voronoi_volume_A3": 13.5, "largest_move_of_the_host_A": 0.32, "guest_Bader_charge_e": -1.0, "segregation_energy_eV": -2.26}}, {"form": "in place of Ir, 3.8 Å from the plane (the tightest site)", "such_places_per_nm2": 0.98, "r²SCAN": {"site_without_the_guest": {"neighbours": "12 Ir at a mean 2.71 Å", "Voronoi_volume_A3": 14.1}, "guest_off_that_site_A": 1.43, "guest_to_neighbours_A": {"Ir": [1.98, 1.98, 1.98]}, "guest_Voronoi_volume_A3": 13.9, "largest_move_of_the_host_A": 0.26, "guest_Bader_charge_e": -0.88, "segregation_energy_eV": -0.96}}], "lowest_form": {"segregation_energy_eV": {"r²SCAN": -2.58, "PBEsol": -2.68, "RPBE": -2.43}, "agreement": "The methods agree on the sign. In r²SCAN, PBEsol and RPBE the interface binds the guest. They span 0.25 eV, or 9% of the largest."}, "cohesion": {"method": "The cell is parted between its two materials by 13 Å of vacuum, with a dipole correction, and relaxed. The change in the work of separation is the guest's energy on the faces less that in its lowest form at the interface (Rice and Wang's measure), so a positive one strengthens it and a negative one embrittles it. This is ideal brittle parting, with no plasticity, and it matters only as far as the guest gathers there. r²SCAN relaxed 4 of the potential's forms on the faces. The two materials stay joined at the cell's second interface.", "lab_check": "This sort missed its lab check, of the sign of a guest's effect on adhesion. With the guest in the lowest form that counted on either face, r²SCAN (in some cases r²SCAN+rVV10) had the right sign in 12 of 13 cases where it lowers a measured adhesion, and in 6 of 11 where it raises one (3 of 11 before we found values on oxides' faces unsound, and stopped counting them). With the guest kept on the wire's face those were 9 of 13 and 9 of 11. Most of the measurements are loose, and a bare face can be far more reactive than a real one.", "with_the_guest_on_the_face_of_the_wire": {"form": "added, 1.3 Å beyond the outermost plane of the face of Ir", "r²SCAN": {"guest_to_neighbours_A": {"Ir": [2.04, 2.04, 2.04]}, "largest_move_of_the_host_A": 0.08, "guest_Bader_charge_e": -0.81, "change_in_work_function_eV": 0.07, "segregation_energy_eV": -3.75}, "change_in_work_of_separation_eV_per_guest": {"r²SCAN": -1.17, "PBEsol": -1.4, "RPBE": -1.28}, "at_this_coverage": {"r²SCAN": {"J_m2": -0.18, "percent_of_the_clean_work": -8.5}}, "agreement": "The methods agree on the sign. In r²SCAN, PBEsol and RPBE it lowers the work of this parting, which isn't the easiest. They span 0.23 eV, or 16% of the largest."}, "with_the_guest_on_the_face_of_the_other_material": {"form": "added, 2.1 Å beyond the outermost plane of the face of TiN", "r²SCAN": {"guest_to_neighbours_A": {"Ti": [1.63]}, "largest_move_of_the_host_A": 0.65, "guest_Bader_charge_e": -0.95, "change_in_work_function_eV": 1.0, "segregation_energy_eV": -5.0}, "change_in_work_of_separation_eV_per_guest": {"r²SCAN": -2.43, "PBEsol": -2.09, "RPBE": -2.55}, "at_this_coverage": {"r²SCAN": {"J_m2": -0.38, "percent_of_the_clean_work": -17.7}}, "agreement": "The methods agree on the sign. In r²SCAN, PBEsol and RPBE it lowers the work of separation of the interface. They span 0.46 eV, or 18% of the largest."}}, "structure": {"about": "The lowest form at the interface, relaxed in r²SCAN, in Å, from the guest outwards. The interface is normal to z.", "cell": [[-2.719, 9.418, 0.0], [-10.875, 0.0, 0.0], [0.257, 1.397, 22.301]], "atoms": "O 0.00 0.00 0.00; Ti -1.02 -0.68 1.50; Ir -1.73 0.66 -0.85; Ir -0.21 -1.87 -0.83; Ti 1.31 1.05 1.37; N 1.13 -1.07 1.92; N -0.63 1.52 1.89; Ir -0.36 2.96 -0.85; Ir 2.43 -1.87 -0.83; Ir -0.28 1.34 -3.02; Ir 1.08 -0.98 -2.99; Ti 0.75 -3.11 1.48; Ir -2.95 -1.78 -0.81; Ti -2.68 1.84 1.47; Ir -1.63 -0.98 -3.04; N -1.35 -2.77 1.88; N -3.07 -0.22 1.89; Ir 3.69 0.53 -0.45; Ir 2.32 2.91 -0.53; Ti 3.16 -1.48 1.59; Ir 2.40 1.35 -2.82; N 3.57 0.64 1.66; N 1.87 3.14 1.61; N -0.98 -0.64 3.88; Ti -0.32 3.78 1.58; Ti 1.13 -1.02 3.86; Ti -0.60 1.56 3.80; N 1.49 1.09 3.76; Ir -3.06 2.91 -0.86; Ir 1.08 -4.16 -0.84; Ir -4.34 0.58 -0.80; Ti -3.40 -2.41 1.61; Ir -3.01 1.36 -3.05; Ir -0.29 -3.34 -3.03; Ir -1.62 -4.15 -0.83; Ir 3.80 -0.97 -2.85; Ir 1.07 3.69 -2.96; Ti -3.04 -0.23 3.81; N 2.79 -3.56 1.89; Ti -1.29 -2.82 3.80; N -2.34 4.07 1.87; Ti 3.96 2.76 1.58; Ir -1.66 3.70 -3.07; N -2.70 1.93 3.86; N 0.74 -3.21 3.90; Ir 2.44 -3.36 -3.03; Ti 3.56 0.67 3.76; N 3.22 -1.47 3.85; Ir -0.28 -0.22 -5.22; N -0.24 3.66 3.79; Ti 1.86 3.18 3.77; Ti -5.13 0.22 1.61; Ir -4.38 -1.02 -2.97; Ir -3.02 -3.34 -2.98; Ir 5.16 -1.80 -0.44; N -4.77 2.31 1.83; N -3.46 -2.35 3.76; Ir 3.74 -4.18 -0.77; Ir 2.44 -0.21 -5.14; Ir 1.08 2.14 -5.17; N 5.30 -1.91 1.69; Ir -1.67 2.12 -5.24; Ir 1.07 -2.57 -5.21; Ti 2.82 -3.64 3.86; Ir 3.78 3.70 -2.88; Ir -3.04 -0.22 -5.21; Ti -2.33 4.07 3.82; Ir -1.67 -2.58 -5.22; Ti -0.97 -0.62 6.01; N 3.95 2.79 3.74; N -3.87 -4.47 1.64; N -0.61 1.50 6.00; N 1.13 -1.06 6.04; Ti 1.52 1.12 5.94; Ti -4.35 4.35 1.57; N -5.19 0.21 3.76; Ir -5.74 2.91 -0.76; Ti 4.88 -4.01 1.60; Ir -4.39 3.73 -3.05; Ti -4.81 2.35 3.79; Ir -5.75 1.35 -2.95; N -3.06 -0.20 5.95; N -1.34 -2.77 5.96; Ir 3.78 2.13 -5.15; Ti 5.28 -1.89 3.79; Ir 5.17 -3.36 -2.87; Ti -2.71 1.92 5.98; Ti 0.76 -3.19 6.06; Ir 3.80 -2.57 -5.16; N 3.60 0.67 5.92; Ti 3.22 -1.49 6.00; Ti -0.24 3.65 5.94; N 1.88 3.23 5.92; Ir -4.42 2.14 -5.21; Ti -3.45 -2.37 5.86; Ir -0.31 -4.94 -5.24; Ir -4.39 -2.58 -5.19; Ir 5.13 -0.23 -5.17; N -4.44 4.49 3.76; N 4.94 -4.06 3.76; Ir 1.08 0.56 -7.37; N 2.84 -3.60 6.02; Ir 2.44 -4.93 -5.21; N -2.34 4.06 5.99; Ir -1.68 0.55 -7.41; Ir -0.32 -1.80 -7.41; Ti 3.97 2.83 5.88; Ir -3.05 -4.92 -5.20; Ir 6.56 -4.18 -0.48; Ti -5.19 0.28 5.90; Ir -0.29 2.91 -7.40; Ir 2.45 -1.79 -7.36; N -4.80 2.36 5.95; N 1.52 1.11 7.93; N 5.31 -1.91 5.90; N -1.00 -0.69 8.09; Ir -3.04 -1.80 -7.46; Ti 1.10 -0.84 8.16; Ir 2.43 2.92 -7.40; Ir 3.79 0.56 -7.41; Ti -0.65 1.67 8.16; Ir -3.04 2.90 -7.42; Ir 1.05 -4.15 -7.40; Ti -4.44 4.45 5.90; Ir -4.39 0.55 -7.45; Ti -3.11 -0.29 8.09; Ir -1.69 -4.15 -7.43; Ti -1.44 -2.85 8.10; Ti 4.96 -4.05 5.89; N -2.72 1.86 8.08; N -0.21 3.66 7.94; N 0.67 -3.29 8.13; Ir 5.15 -4.93 -5.15; N -3.46 -2.34 7.80; N 3.30 -1.39 8.11; Ti 1.96 3.14 8.13; Ti 3.71 0.66 8.16; Ti -6.56 4.92 3.75; Ir 5.14 -1.80 -7.45; Ir 3.80 -4.14 -7.38; N -5.15 0.22 7.84; N 3.99 2.86 8.02; Ti 2.95 -3.78 8.14; Ti -2.45 4.08 8.18; Ir -4.39 -4.15 -7.46; Ir -0.30 1.32 -9.54; Ir 1.06 -1.03 -9.54; Ti -4.83 2.39 8.17; Ir -1.69 -1.01 -9.66; Ir -5.76 2.91 -7.45; Ti 5.41 -1.85 8.10; Ir 2.41 1.35 -9.59; N -4.48 4.51 7.84; N -6.55 4.94 5.89; Ir -3.02 1.36 -9.63; Ir -0.32 -3.38 -9.63; N 4.98 -4.01 8.05; Ir 1.06 3.71 -9.57; Ir -1.41 -1.16 10.16; Ir 3.75 -1.03 -9.63; Ir -1.67 3.69 -9.58; Ir 2.43 -3.36 -9.55; Ir -0.02 1.17 10.57; Ir -2.77 1.22 10.21; Ir -4.37 -1.01 -9.68; Ir -3.02 -3.35 -9.69; Ir 1.33 -1.19 10.60; Ir 0.01 -3.53 10.21; Ir 2.64 1.17 10.50; Ir 3.98 -1.19 10.23; Ir 3.75 3.67 -9.73; Ir -1.38 3.52 10.52; Ir 1.31 3.52 10.57; Ir -4.38 3.72 -9.66; Ir -4.12 -1.16 10.44; Ir -5.76 1.33 -9.66; Ir -2.72 -3.53 10.44; Ir 2.68 -3.54 10.59; Ir 5.10 -3.39 -9.72; Ti -6.52 5.01 8.09; Ir 4.05 3.50 10.23; Ir -4.08 3.53 10.47; Ir 5.38 1.19 10.45; Ir 5.40 -3.55 10.19"}, "run_times": ["relaxations with the learned potential PET-MAD, which propose the guest's sites, 3 runs (108 to 184 atoms): 132 to 614 s each on 16 vCPUs (AMD EPYC, Intel Xeon).", "r²SCAN relaxation, 3 runs (108 to 109 atoms): 135 to 281 s each on 8 vCPUs (AMD EPYC).", "r²SCAN single point, with a search for lower electronic states, in the DFT code (108 atoms): 302 s on 16 vCPUs (AMD EPYC).", "r²SCAN single point, with a search for lower electronic states, in the DFT code, 13 runs (108 to 185 atoms): 45 to 93 s each on one H200.", "r²SCAN single point, with a search for lower electronic states, in the DFT code (109 atoms): 46 s on one H100.", "PBEsol stresses of the perfect crystal, for its lattice, in the DFT code (1 atoms): 5 s on 16 vCPUs (AMD EPYC).", "PBEsol single point, with a search for lower electronic states, in the DFT code, 8 runs (108 to 185 atoms): 22 to 42 s each on one H200.", "RPBE stresses of the perfect crystal, for its lattice, in the DFT code (1 atoms): 5 s on 16 vCPUs (AMD EPYC).", "RPBE single point, with a search for lower electronic states, in the DFT code, 7 runs (108 to 185 atoms): 25 to 45 s each on one H200.", "RPBE single point, with a search for lower electronic states, in the DFT code (108 atoms): 30 s on one H100.", "r²SCAN relaxation, 8 runs (184 to 185 atoms): 15 to 32 s each on one H200.", "r²SCAN relaxation, 9 runs (184 to 185 atoms): 471 to 737 s each on 16 vCPUs (AMD EPYC, Intel Xeon)."]}